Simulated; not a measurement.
{"formula": "Na2UF6", "space_group": "P-3", "property": "altermagnetism and spin splitting", "method": {"name": "r²SCAN+U (U = 1 eV on uranium)", "program": "dft", "known_error": "Its classing of a given order agreed with a second analysis for all 137 antiferromagnets in our tests, so it is as sure as the calculated order and structure."}, "notes": ["These values belong to the calculated collinear order, which may well not be the real one, and another order would have others.", "The values leave out spin–orbit coupling.", "The remaining notes are on the crystal's structure and ground state.", "The moments on uranium are the spins alone, without the orbital moment, which opposes the spin and is usually as large or larger. The real moments on uranium, and their order, may be quite different, or they may vanish.", "In our tests on UO₂, CeO₂ and CeF₃, the gap in r²SCAN+U was about 1 to 3 eV too narrow (against the measured gaps in Chen and Kaltsoyannis, J. Phys. Chem. C 126, 11426, 2022; Lukens et al., Chemical Science, 2023; and Itoh et al., Journal of Luminescence, 2009).", "With spin–orbit coupling a gap in r²SCAN+U is usually too narrow, so it needn't be nearer the real one than the gap without.", "r²SCAN+U can choose the wrong magnetic order, or give one to a crystal that really has none."], "caution": "The crystal's structure or ground state is in some doubt; see the notes after the results.", "values": {"is_altermagnet": false, "largest_spin_moment_within_a_sphere_μB": 1.68}, "structure": {"cell": {"a": 6.085, "c": 7.165}, "sites": [["Na", "1a", 0, 0, 0], ["Na", "1b", 0, 0, 0.5], ["Na", "2d", "1/3", "2/3", 0.1255], ["U", "2d", "1/3", "2/3", 0.6428], ["F", "6g", 0.0841, 0.3917, 0.393], ["F", "6g", 0.0925, 0.384, 0.8559]], "relaxed_in": "r²SCAN+U (U = 1 eV on uranium)", "starting_structure": "a measured one from the Crystallography Open Database"}, "ground_state": {"method": "r²SCAN+U", "program": "dft", "energy_above_hull_meV_per_atom": 0, "magnetic_order": "antiferromagnetic", "kind_of_order_is_decided_in_this_method": false}, "notes_on_the_results": {"notes": ["In the calculated order, spins are opposed in all of the U–U pairs at 4.07 Å. The real crystal's pattern can be another.", "It isn't an altermagnet, since an inversion takes one spin's atoms to the other's, which makes the two spins' bands the same at every k-point. None of the orders that were searched is one.", "The remaining notes are on the crystal's structure and ground state.", "The crystal's relaxation began in space group P3 with 18 atoms in the primitive cell, and ended within 0.03 Å of the higher symmetry of space group P-3.", "The magnetic order is undecided, since the lowest states are too close to rank with confidence.", "The gap depends on the order: in r²SCAN+U and on the same k-points, another state, with a net moment of 2.0 μB per formula unit, has a gap that is 0.14 eV narrower."]}}